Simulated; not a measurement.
{"formula": "Sr4SbAsO", "space_group": "I4mm", "property": "point defect", "of": {"defect": "Ni on Sr's site", "site": ["Sr", "4b", 0, 0.5, 0.1608]}, "method": {"name": "r²SCAN+rVV10 supercell at one k-point, searched from several starting structures in PBEsol, corrected for its size, and set against HSE06's band edges", "program": "VASP 6.6.1, with our DFT code for the band edges and the permittivity, and pydefect 0.10.1 for the correction", "known_error": "Twenty-nine levels of Ti to Cu, nearly all in tetrahedral semiconductors, were 0.2 eV from measured ones on average, but both in gaps of over 3.5 eV were 0.8 too high; formation energies were 0.5 eV off for Schottky and Frenkel pairs, nearly all in halides, and a like calculation of neutral oxygen vacancies was 0.8 eV off."}, "notes": ["Charges from +2 to −2 were calculated, in a supercell of 56 atoms whose images lie 9.7 Å apart. There, at one mean-value k-point, away from Γ, VASP relaxed 32 defect structures with PBEsol, and then, with r²SCAN+rVV10, the best at each charge that the defect held. A relaxation stops, often at its first step in the second functional, once it is predicted to gain under 4 meV more in the first or 8 meV in the second, and that gain is counted. One that runs out of steps may have up to 50 meV left. The size correction (after Kumagai and Oba) uses a static permittivity of 14 to 21 by axis. Of three sites it is on the one that is lowest at a charge of 0, by 0.24 and 0.83 eV in PBEsol. Its other charges were started only there, and on another site its levels may differ.", "Where Ni has a partly filled d or f shell, its levels are less sure, since r²SCAN misplaces such a shell.", "O₂ is taken as no richer than at 1000 K and 1 bar, and all else is at 0 K.", "The remaining notes are on the crystal's structure and ground state.", "The gap in r²SCAN+rVV10 is typically 20 to 30% too narrow, by our tests.", "With spin–orbit coupling a gap in r²SCAN+rVV10 is usually too narrow, so it needn't be nearer the real one than the gap without."], "caution": "Some of these results are doubtful; see the notes after them.", "structure": {"cell": {"a": 4.871, "c": 17.063}, "sites": [["Sr", "2a", 0, 0, 0], ["Sr", "2a", 0, 0, 0.3498], ["Sr", "4b", 0, 0.5, 0.1608], ["Sb", "2a", 0, 0, 0.8039], ["As", "2a", 0, 0, 0.5317], ["O", "2a", 0, 0, 0.1465]], "relaxed_in": "r²SCAN+rVV10", "starting_structure": "a calculated one, made by putting other elements into a structure from the Materials Project or the Crystallography Open Database and relaxing it with the learned potential PET-OMat"}, "values": {"host_band_gap_eV": 1.74, "stable_charges": [0, -1, -2], "transition_levels": [{"charges": "0/-1", "above_valence_band_eV": 0.5, "below_conduction_band_eV": 1.24}, {"charges": "-1/-2", "above_valence_band_eV": 1.31, "below_conduction_band_eV": 0.43}], "formation_energy_with_fermi_level_at_valence_band_top_eV": {"+2": 3.13, "0": 2.51, "-1": 3.01, "-2": 4.33}, "formation_energy_with_fermi_level_in_mid_gap_eV": 2.14, "growth_for_these_energies": {"favours_the_defect": "most", "chemical_potentials_from_elements_at_0_K_eV": {"Ni": -0.22, "Sr": -1.92}, "in_equilibrium_with": ["solid Sr₄Sb₂O from the Materials Project", "solid SrAs from the Materials Project", "solid SrO from the Materials Project", "solid SrNi₅As₃ from the Materials Project"]}, "unpaired_electrons": {"0": 2, "-1": 1, "-2": 0}, "capture_of_a_carrier": {"charge_before": 0, "captures": "electron", "zero_phonon_line_eV": 1.24, "relaxation_energy_eV": 0.38, "mean_phonon_energy_meV": 27, "huang_rhys_factor": 14.4, "classical_barrier_to_nonradiative_capture_eV": 0.48, "emission_peak_if_radiative_eV": 0.86, "emission_width_at_300_K_eV": 0.35}}, "ground_state": {"method": "r²SCAN+rVV10", "program": "our DFT code", "energy_above_hull_meV_per_atom": 0, "magnetic_order": "none"}, "notes_on_the_results": {"notes": ["Aligned by the mean electrostatic potential, HSE06's valence-band top lies 0.21 eV below r²SCAN+rVV10's, and its conduction-band bottom 0.09 eV above r²SCAN+rVV10's, whose gap is 1.44 eV with the supercell's settings. These values leave out spin–orbit coupling, which narrows the ground state's gap by 0.13 eV. Unless it is said below, a deep level stays put while those edges move, so its depth changes by that edge's shift.", "No positive state was found to be stable in the gap (though the crossing (+2/0) lies only 0.31 eV inside the valence band).", "At a charge of 0, with two unpaired electrons and 82% of the atoms' spin on one Ni, it has 1 O at 1.93 Å and 2 Sb at 2.71 Å, where Sr had 2 O at 2.45 Å, 2 As at 3.28 Å and 2 Sb at 3.45 Å (of which 2 As are now 4.12 Å away and 1 O is now 3.35 Å away), and lies 1.1 Å off the site. At a charge of −1, with one unpaired electron and 93% of the atoms' spin on one Ni, it has 1 O at 1.99 Å and 2 Sb at 2.70 Å, where Sr had 2 O at 2.45 Å, 2 As at 3.28 Å and 2 Sb at 3.45 Å (of which 2 As are now 4.37 to 4.40 Å away and 1 O is now 3.62 Å away), and lies 1.4 Å off the site. At a charge of −2, it has 2 Sb at 2.50 Å and 2 Sr at 2.79 Å, where Sr had 2 O at 2.45 Å, 2 As at 3.28 Å and 2 Sb at 3.45 Å (of which 2 As are now 5.21 Å away and 2 O are now 3.61 to 3.64 Å away), and lies 2.2 Å off the site.", "At a charge of +2 it or the atoms near it can rearrange, but the best such structure that was found misses being stable by 0.61 eV where it comes nearest: it has 2 O at 1.95 Å and 2 As at 2.58 to 2.64 Å, where Sr had 2 O at 2.45 Å, 2 As at 3.28 Å and 2 Sb at 3.45 Å (of which 2 Sb are now 4.04 to 4.07 Å away), and lies 0.7 Å off the site.", "At a charge of 0 the defect can capture an electron from the conduction-band bottom, which frees 1.24 eV. The atoms then move, by 3.4 amu^½ Å in mass-weighted distance, and give 0.38 eV to phonons, so the emission peaks at 0.86 eV. Of that relaxation, 0.12 eV is the correction for the cell's size, mostly for the ions' polarisation beyond it. The motion and its forces are only those within the cell. By the forces that set off that motion, the phonons' mean energy is 27 meV, and so the Huang–Rhys factor is 14. That makes the band 0.24 eV wide at half its height in the cold, and 0.35 eV at 300 K. The two states' parabolas cross 0.48 eV up, which is the classical barrier to capture without light. Any error in HSE06's gap passes into these energies. Stiff modes rule the phonons' mean energy, so the Huang–Rhys factor is a lower bound. This isn't the light of a transition within Ni's own d or f shells, which wasn't calculated. In our tests in GaN, this method's emission peaks were 0.15 to 0.9 eV too low.", "At a charge of −2 it has moved so far that it is really an interstitial beside a vacancy. An electron that might trap itself beside it wasn't sought. Only the nearest neighbours are listed, so longer bonds may be left out."]}, "run_times": {"this_property": ["Our DFT code, r²SCAN single point, 2 runs (7 atoms): 9 s (75 k-points) and 14 s (243 k-points) on 4 vCPUs (AMD EPYC).", "Our DFT code, r²SCAN single point with band energies, 6 runs (7 atoms, 75 k-points): from 7 s (bands at 6 k-points) to 19 s (bands at 50 k-points) on 4 vCPUs (AMD EPYC), summing to 62 s.", "Our DFT code, HSE06 single point (7 atoms, 72 k-points): 33 s on 16 vCPUs (AMD EPYC).", "Our DFT code, r²SCAN single point with band energies (7 atoms, 147 k-points, bands at 4 k-points): 13 s on 4 vCPUs (Intel Xeon).", "Our DFT code, r²SCAN DFPT Γ-point phonons, permittivity and Born charges with their ground state (7 atoms, 72 k-points, 576-point k-mesh for the density and further k-points of its own for the field's response): 1.9 min on 16 vCPUs (Intel Xeon).", "pydefect, finite-size charge corrections, 31 runs: 2 to 3 s each on 4 vCPUs, summing to 71 s.", "Its runs, timed or not, include those on the perfect crystal, and any on an element, but not those behind its hull of competing phases."]}}